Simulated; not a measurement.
{"formula": "Ag2CuF4", "space_group": "I4/mmm", "property": "orbital make-up of the electronic states", "method": {"name": "r²SCAN+U (U = 3 eV on Cu), with Löwdin's projections of the states", "program": "our DFT code", "known_error": "In our tests on eleven compounds of Cr to Ni, VASP's U, which acts on other orbitals than our DFT code's, gave the d states 1 to 9 points more of the valence edge, in one made the lowest empty state another band's, and moved the d states' centre up by up to 0.4 eV and the anion's p down by up to 0.6 in the five where those were compared, while another choice of orbitals often changes a share by 10 to 60% of itself."}, "notes": ["Our DFT code projects the states on free atoms' orbitals, made orthogonal by Löwdin's method, and our own script averages over energy, so counts and shares are approximate.", "A shell's centre is the mean energy of the middle 80% of its filled states, over all its element's atoms, and its marks are the means around their 10% and 90% points. Its count includes its share of the bonds, so a formally empty shell has one too.", "What a shell has below the lowest energy that is counted, as in the 2s bands of N, O and F, is left out, so its count can be short.", "Energies are from the valence-band top, and states are counted down to −12 eV. A shell may have gaps between its marks, so its centre is a mean and needn't be a level. Weight in a distant band can pull a mark far out, and the centre too.", "The U lowers the filled states of the shell that it acts on and raises the empty ones, so these figures depend on its size.", "The shares of the highest filled and the lowest empty state are means over any states that are degenerate with them. Those within 0.3 eV can differ, since a flatter band nearby can outweigh that state.", "The remaining notes are on the crystal's structure and ground state.", "In our tests on five chlorides and bromides, the gap in r²SCAN with a U was up to 1.5 eV too narrow. We have tested no fluoride, whose gap may be several eV too narrow.", "r²SCAN+U can choose the wrong magnetic order, or give one to a crystal that really has none.", "Where Cu is beyond divalent, the gap and the moments can be false: r²SCAN with a U gave both to LaCuO₃, whose films are paramagnetic metals (Wang et al., arXiv:2504.07369, 2025)."], "caution": "Some of these results are doubtful; see the notes after them.", "values": {"filled_shells": {"Ag 4d": {"electrons_per_atom": 10.0, "centre_eV": -1.02, "lower_mark_eV": -2.5, "upper_mark_eV": -0.6}, "Cu 3d": {"electrons_per_atom": 9.1, "centre_eV": -3.49, "lower_mark_eV": -5.9, "upper_mark_eV": -1.4}, "F 2p": {"electrons_per_atom": 5.7, "centre_eV": -3.81, "lower_mark_eV": -5.7, "upper_mark_eV": -1.4}}, "shares_within_0.3_eV_of_the_valence_band_top_percent": {"Ag 4d": 35, "F 2p": 34, "Cu 3d": 30, "the rest": 1}, "shares_within_0.3_eV_of_the_conduction_band_bottom_percent": {"F 2p": 3, "the rest": 96}, "shares_of_the_highest_filled_state_percent": {"Cu 3d": 54, "F 2p": 45, "the rest": 1}, "shares_of_the_lowest_empty_state_percent": {"the rest": 99}}, "structure": {"cell": {"a": 4.101, "c": 11.484}, "sites": [["Ag", "4e", 0, 0, 0.3619], ["Cu", "2a", 0, 0, 0], ["F", "4c", 0, 0.5, 0], ["F", "4e", 0, 0, 0.1646]], "relaxed_in": "r²SCAN+U (U = 3 eV on Cu)", "starting_structure": "a calculated one from the Alexandria database"}, "ground_state": {"method": "r²SCAN+U", "program": "our DFT code", "energy_above_hull_meV_per_atom": 57, "magnetic_order": "antiferromagnetic"}, "notes_on_the_results": {"notes": ["The rest of the states lies in shells that aren't named, such as most elements' outer s, or in no orbital, as between the atoms. At the conduction-band bottom it is so large that the named shells are a poor description. Most metals' empty p shells aren't projected on, so their neighbours' counts and shares take in part of that weight.", "The remaining notes are on the crystal's structure and ground state.", "The crystal lies 57 meV per atom above another structure of this formula, one from our own calculations in space group P2_1/c.", "The electrons with a U may settle in several states, and this is the lowest that a search found in this cell."]}, "run_times": {"this_property": ["Our DFT code, r²SCAN+U single point with density of states (14 atoms, 5×5×5 k-mesh, 1,210-point k-mesh for the density of states, spin-polarised): 42 s on 16 vCPUs (AMD EPYC)."]}}